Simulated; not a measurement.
{"formula": "SrLa2Se3", "space_group": "P-3m1", "property": "band gap", "method": {"name": "HSE06, without phonons or spin–orbit coupling", "program": "dft", "known_error": "In our tests HSE06 closed several narrow gaps, of up to 0.3 eV, and an optical one of 0.75 eV. A zero can also be false where the real crystal has a lower symmetry."}, "notes": ["The calculation keeps the crystal's symmetry, so it could miss a gap that needs orbitals or charges to order, or atoms to pair."], "structure": {"cell": {"a": 4.328, "c": 10.649}, "sites": [["Sr", "1a", 0, 0, 0], ["La", "2d", "1/3", "2/3", 0.3436], ["Se", "1b", 0, 0, 0.5], ["Se", "2d", "1/3", "2/3", 0.8296]], "relaxed_in": "r²SCAN+rVV10", "starting_structure": "a calculated one from the Open Quantum Materials Database"}, "values": {"band_gap_eV": 0.0}, "ground_state": {"method": "r²SCAN+rVV10", "program": "dft", "energy_above_hull_meV_per_atom": 18, "band_gap_eV": 0.0, "magnetic_order": "none"}, "run_times": {"this_property": ["HSE06 single point with band energies (6 atoms, 144 k-points, bands at 8 k-points): 38 s on 16 vCPUs (AMD EPYC)."]}}